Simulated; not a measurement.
{"film": "amorphous In–Ga–Zn oxide (In:Ga:Zn = 1:1:2)", "defect": "one or two trapped holes", "series": "Trapped holes in amorphous In–Ga–Zn oxide (In:Ga:Zn = 1:1:2), from site to site", "method": "Plane-wave PAW DFT in our DFT code, at the one k-point (¼, ¼, ¼) and at the film's own fixed lattice. r²SCAN found the structures, with the middle of a smooth cutoff at 330 eV in the searches and then at 540 eV. HSE06, DD-PBE0 and HISS are single points at those structures, at 510 eV. DD-PBE0 has 1/ε∞ = 0.28 of exact exchange, by the film's calculated ε∞, and HISS is a double range-separated hybrid. An even number of electrons was relaxed without spin, and then tested for a lower magnetic state in r²SCAN, but not in the hybrids. \"HSE06, relaxed\" is no single point, but has each structure converged again in HSE06. At each charge DFT relaxed starting structures about the site. Where a first round of those gave a form of the wanted sort, with an even number of electrons, a learned potential proposed more. The lowest form of that sort was taken, which needn't be the lowest in the cell. Where hops were searched, it then settled, step by step, into any lower minimum that it reaches with its charge kept, either over less than 0.2 eV or, if that minimum is no hop away, by a way no higher than its lowest hop. The film wasn't annealed about it. No atom comes or goes, and charge 0 is the perfect film. At +2 two O are bonded, as a peroxide. The first starts lay within about 3.5 Å of the chosen O, and were followed wherever they relaxed to. At +1 one hole is trapped, within 4.2 Å of the chosen O, and may lie on other atoms. A single hole counts as trapped if two atoms have at least 0.45 of its spin in r²SCAN, by Hirshfeld's moments. r²SCAN tends to spread a hole, and to distort the film too little about it. It may find none where a hybrid would, and the hybrids' single points may bind one too weakly. That, or a missed form, would make the correlation energy U too low. So a hole was also relaxed in HSE06 directly, with the metals pushed back from one O near the defect, and the spin set there. It began from r²SCAN's lowest minimum, or from the form with no hole, and r²SCAN's starts may include its result. In \"HSE06, relaxed\", levels and comparisons between sites take the lower of the two forms, unless that hole went over 4.2 Å away. Where it's over 0.1 eV the lower, those comparisons leave out the other methods' values that involve this charge, as a film's means always do. They leave out those values in every method where HSE06's hole didn't stay at the defect, and r²SCAN's lies over 0.2 eV above one that spread or went elsewhere. A formation energy has the Fermi level at the same method's conduction edge and has Kumagai and Oba's correction for a charge's images. A level (q/q′) is the Fermi level at which those charges' lowest forms tie. Unless they say otherwise, levels are counted from the same method's conduction edge in the perfect cell, with its atoms at rest, so a positive one is in the band. The valence edge is that cell's highest filled level, and a level under it means that the holes would rather be in the band. Two charges' forms may lie at different places, and what is calculated from both then includes the energy of that move. The edges are from a 2×2×2 mesh through Γ. Electrons that spread over more than a quarter of the atoms are the band's, and give no value. Atoms' charges and spins, lengths and harmonic wavenumbers are r²SCAN's, the last with all but the defect's own atoms held. A free energy adds the ideal gases, those atoms' modes and an O₂'s spin states, less the chosen O's three modes for each O of the film that those atoms include or replace, and no other change in the film's vibrations or edges. To see whether the glass itself had relaxed, each of r²SCAN's forms was undone and relaxed, which can miss a gain. A form one hop away wasn't, and may include one. It's the end of a hop that was recorded, and others may end lower. In, Ga and Zn count as bonded to O, F or N within 2.65, 2.35 and 2.5 Å, and to Cl within 0.35 more. Two anions are bonded within 2.1 Å, or 2.3 with Cl. A metal's count of O leaves out an added O₂. Its bond to O is broken or made if it passes that length by 0.15 Å on both sides. Coordinates are in Å from the middle of the defect's anions, or from the O that has most of a lone hole, as are a form's distances to the chosen site and to other forms. The film's change leaves out any atom that is added or taken out, with its bonds.", "film's_making": "The film is modelled by 8 cubic, periodic and stoichiometric cells of 162 atoms, with no surface and no hydrogen of their own. A learned potential cooled each from a melt, at 30 K/ps from 1,900 to 700 K, at no pressure. Most compositions were cooled more slowly, but those like this one then tend to crystallise. r²SCAN relaxed the cells to zero pressure, though a cube keeps a shear stress of about 1 GPa, and aged them: it put a vacancy (neutral, and +2) or a proton at each O, or a hydride beside each metal atom, relaxed, undid that and relaxed again, and kept any form that was over 0.04 eV lower with no O–O or metal–metal bond. A wider search can still find lower ones. A sputtered or ALD film isn't made so, and its structure may differ.", "known_errors": "At 30 sites of ten such defects in three compositions, r²SCAN's search was repeated with up to twice the starts and other random shakes. Of their 55 forms, 51 kept their energy within 0.05 eV. The other four differed by 0.3 to 0.5 eV (20 to 35% of r²SCAN's mean gap), two each way, so a search can miss a lower form. In cells four times as large, relaxed again in r²SCAN at the lower cutoff and with no new search, 55 formation energies moved by 0.13 eV, and 39 levels by 0.12 (root mean squares; both about 9% of that gap). Those of charged added O, of two holes and of two trapped electrons moved by up to 0.5. One lone hole spread further there. At the same structures, 16 r²SCAN levels differed in VASP by 0.04 eV, and 47 formation energies by 0.08 (root mean squares; 3 and 6% of that gap). From each method's conduction edge, 27 two-electron levels of added O, and of N, F or Cl in an O's place, lay on average 0.60 eV higher in r²SCAN than in the RPA with G₀W₀'s edge, and 0.42 higher in HSE06 (20 and 14% of G₀W₀'s gap). DD-PBE0's and HISS's differed from the RPA's by 2 and 4% of it (root mean squares).", "lab_check": "No energy or level of this defect in an amorphous film was compared with a measurement, so those and their trends with composition are unchecked. We found no sound measured energy of a peroxide of In, Ga or Zn. In crystals, the enthalpies of making Li₂O₂, SrO₂ and BaO₂ from their metals' oxides and O₂ were compared with measured ones, at 298 K and with r²SCAN's harmonic modes. HSE06's were too high by 0.29 eV for each added O (a root mean square; 49% of their size), which misses our bar of 0.2 eV, DD-PBE0's by 49%, HISS's by 41% and r²SCAN's by 27%. HSE06's changes between metals were off by 17% of the measured changes, within our bar of 50%. In crystalline β-Ga₂O₃ a spin resonance is put down to a hole that traps itself on one O, though that is disputed. r²SCAN's search found none there, which is a miss. HSE06's direct relaxation was added after that, and so doesn't count, but traps one, with its level 0.14 eV (3% of the gap) over the valence edge. HSE06's gap of amorphous InGaZnO₄ is 21% under measured ones, and DD-PBE0's and HISS's are 8 to 9% over.", "cell": {"atoms": "In18 Ga18 Zn36 O90", "side_Å": 12.8, "film's_density_g/cm³": 5.67}, "site": "cell 6, site 129, an O that was chosen for having the largest share of its cell's highest filled level in r²SCAN", "that_O_in_the_perfect_film": {"its_metals_(and_how_many_O_each_has)": "Zn at 1.93 Å (4 O), In at 2.13 Å (6 O), Zn at 2.15 Å (5 O), In at 2.45 Å (5 O)", "Bader_charge_e": -1.29, "electron's_potential_energy_over_the_mean_at_O_eV": 0.52, "atoms_within_3.5_Å_of_it_xyz": "O 0.00 0.00 0.00; Zn 0.01 0.43 -1.88; In -0.59 -1.90 0.76; Zn 1.62 0.29 1.39; In -0.57 2.33 0.52; O 0.51 -1.09 2.39; O -0.73 2.26 -1.50; O 1.06 2.15 1.75; O -1.95 1.40 1.78; O 3.08 -0.23 0.26; Zn -1.08 0.01 2.97; O 1.84 0.43 -2.71; Zn -3.23 0.14 0.93; O -0.90 -0.56 -3.21; O -2.41 -1.31 2.13; O 0.76 -3.38 -0.18; Ga 3.11 -0.16 -1.55"}, "cell's_gap_eV": {"r²SCAN": 1.37, "HSE06": 2.51, "DD-PBE0": 3.5, "HISS": 3.43, "HSE06, relaxed": 2.55}, "calculated_static_permittivity_in_the_correction": 11.5, "charges": [{"charge": "+2", "starting_structures": "48, of which 4 shared their charge with a band, or had no bond to hold it", "it_is": "a peroxide ion", "bonds": ["O–O at 1.537 Å"], "its_anions": [{"atom": "O", "its_metals_(and_how_many_O_each_has)": "Zn at 1.96 Å (4 O), Zn at 2.09 Å (4 O), In at 2.22 Å (6 O)", "Bader_charge_e": -0.75}, {"atom": "O", "its_metals_(and_how_many_O_each_has)": "Zn at 2.09 Å (4 O), In at 2.22 Å (6 O)", "Bader_charge_e": -0.71}], "from_the_chosen_site_Å": 0.81, "film's_change": {"furthest_move": "In by 1.30 Å", "move_over_0.5_Å": "2 In, 3 O, 1 Zn and 1 Ga", "bonds_broken": "2 In–O, 1 Ga–O and 2 Zn–O", "bonds_made": "2 In–O, 1 Ga–O and 1 Zn–O"}, "atoms_within_3.5_Å_xyz": "O 0.35 -0.08 0.68; O -0.35 0.08 -0.68; In -0.77 -1.93 0.16; Zn 2.05 0.87 0.85; Zn -1.01 0.48 2.16; Zn 0.16 0.85 -2.56; O -1.82 1.90 1.01; O -2.27 -0.90 1.40; In -0.38 2.93 -0.09; Zn -2.98 0.60 0.07; O 1.29 2.63 1.06; O 3.23 0.24 -0.46; O 0.80 -3.09 -0.85; O -0.59 2.59 -2.08; O -0.05 -2.92 1.83", "its_own_atoms'_wavenumbers_cm⁻¹": [787, 499, 357, 282, 202, 184], "formation_energy_eV": {"r²SCAN": 3.56, "HSE06": 4.04, "DD-PBE0": 4.9, "HISS": 4.96, "HSE06, relaxed": 4.06}, "of_which_the_images'_correction_in_r²SCAN_eV": 0.44}, {"charge": "+1", "starting_structures": "12, of which 11 spread the hole over many atoms and 1 trapped their charge on other atoms", "no_form_in_r²SCAN": "r²SCAN found none here.", "the_hole_as_it_relaxed_in_HSE06_directly,_with_that_method's_lengths_and_spins": {"atoms_with_at_least_0.1_of_the_hole's_spin": [{"atom": "O", "its_metals_(and_how_many_O_each_has)": "Zn at 2.00 Å (4 O), In at 2.19 Å (6 O)", "spin": 0.83}], "from_the_chosen_site_Å": 0.26, "from_the_other_charges'_forms_Å": {"+2": 0.9}, "film's_change": {"furthest_move": "O by 0.26 Å", "bonds_broken": "1 In–O"}, "formation_energy_eV": {"HSE06, relaxed": 2.25}}}], "levels_from_the_conduction_edge_eV": {"(+2/0)": {"r²SCAN": -1.78, "HSE06": -2.02, "DD-PBE0": -2.45, "HISS": -2.48, "HSE06, relaxed": -2.03}, "(+2/+1)": {"HSE06, relaxed": -1.81}, "(+1/0)": {"HSE06, relaxed": -2.25}}, "those_levels_over_the_valence_edge_eV": {"(+2/0)": {"r²SCAN": -0.41, "HSE06": 0.49, "DD-PBE0": 1.05, "HISS": 0.95, "HSE06, relaxed": 0.52}, "(+2/+1)": {"HSE06, relaxed": 0.75}, "(+1/0)": {"HSE06, relaxed": 0.3}}, "correlation_energy_U,_the_second_electron's_level_less_the_first's_eV": {"HSE06, relaxed": -0.45}, "notes": ["At charge +2, the film doesn't go back once the defect is undone, but in r²SCAN stays 0.14 eV over where it began.", "In r²SCAN the level (+2/0) is under the valence edge, so that charge's holes would rather be in the band."], "note_on_the_runs": "A run of rough relaxations has up to four, with the time of all and the steps of the longest.", "run_times": ["rough r²SCAN relaxations of a search, in our DFT code, 31 runs (162 atoms): 156 to 2,076 s each on 4 vCPUs (AMD EPYC, Intel Xeon).", "relaxations with a learned potential, and not DFT (162 atoms): 5 s on one shared H100.", "r²SCAN relaxation and single point, in our DFT code, 2 runs (162 atoms): 221 to 616 s each on 8 vCPUs (AMD EPYC, Intel Xeon).", "single points in HSE06, DD-PBE0, HISS, with the search for lower states, in our DFT code (162 atoms): 40 s on one H100.", "HSE06 relaxation and single point, in our DFT code, 2 runs (162 atoms): 23 to 61 s each on one H100.", "r²SCAN force constants by finite differences, in our DFT code, 2 runs (162 atoms): 258 to 448 s each on 8 vCPUs (AMD EPYC, Intel Xeon).", "rough r²SCAN relaxations of a search, in our DFT code, 2 runs (162 atoms): 96 to 267 s each on 8 vCPUs (Intel Xeon).", "r²SCAN relaxation and single point, in our DFT code (162 atoms): 12 s on one H200.", "single points in HSE06, DD-PBE0, HISS, with the search for lower states, in our DFT code (162 atoms): 47 s on one H200.", "HSE06 relaxation and single point, in our DFT code (162 atoms): 20 s on one H200.", "single points in r²SCAN, HSE06, DD-PBE0, HISS, with the search for lower states, in our DFT code (162 atoms): 113 s on one H200.", "single points in HSE06, with the search for lower states, in our DFT code (162 atoms): 34 s on one H200."]}